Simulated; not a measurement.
{"formula": "HfTi2Ta", "space_group": "P4/mmm", "property": "optical response and colour of a metal", "method": {"name": "r²SCAN", "program": "dft", "known_error": "In our tests on 21 metals, its reflectance near 633 nm missed the measured one by 4 percentage points in the median, but by 19 to 28 in copper, TiN and AuAl₂, and in an earlier test by 38 in VN."}, "notes": ["The spectrum is that of independent particles, without local fields or spin–orbit coupling. The free electrons' damping isn't calculated, but taken as 0.1 eV. The transitions between bands are smeared by 0.1 eV, and their lifetimes, which would smooth peaks and dips, are left out.", "A reflectance is a flat surface's at normal incidence, and the colour is that of its mirror reflection in daylight. They and ε are means over polarisations. The film is free-standing and has that mean ε, and the sunlight is AM1.5G. The sphere is far smaller than the wavelength, and a value for a range is a mean over photon energy. The dip is the lowest clear local minimum from 390 to 750 nm, and its place is only rough.", "These are the figures of the magnetic order that is given, and can change much with that order. The plasma energy and colour can be far off if the moments are false.", "The lowest plasmon is taken as the first energy at which ε₁ rises through zero with an ε₂ under 2, or under 5 if that zero is sharp. The strongest peak of energy loss can lie far higher. Over 8 eV ε₁ often grazes zero, so the plasmon can be many eV wide, and another zero could have counted. Its energy hasn't been tested against measurement.", "The remaining notes are on the crystal's structure and ground state.", "r²SCAN can give a metal moments that are too large, or that the real one lacks, and can choose the wrong order."], "structure": {"cell": {"a": 3.368, "c": 6.691}, "sites": [["Hf", "1a", 0, 0, 0], ["Ti", "2h", 0.5, 0.5, 0.2746], ["Ta", "1b", 0, 0, 0.5]], "relaxed_in": "r²SCAN", "starting_structure": "a calculated one from the Alexandria database"}, "values": {"unscreened_plasma_energy_of_free_electrons_eV": 3.59, "least_unscreened_plasma_energy_over_polarisations_eV": 3.16, "polarisation_of_plasmon_and_onset": "across c", "lowest_plasmon_eV": 13.27, "interband_onset_eV": null, "reflectance_percent": {"450 nm": 45, "550 nm": 40, "633 nm": 52, "650 nm": 55}, "permittivity_at_633_nm": {"ε1": -3.5, "ε2": 12}, "dip_in_reflectance": {"wavelength_nm": 540, "reflectance_percent": 40}, "interband_ε2": {"0.5 eV": 61, "0.75 eV": 48, "1 eV": 56, "1.25 eV": 36, "1.5 eV": 24, "2 eV": 12, "3 eV": 14, "5 eV": 11}, "plasmonic_quality_−ε1/ε2_at_633_nm": 0.29, "colour_CIELAB": {"L*": 72, "a*": 7, "b*": -1, "C*": 8}, "sunlight_absorbed_by_an_opaque_piece_percent": 42, "daylight_through_a_10_nm_film_percent": 36, "width_of_hyperbolic_range_eV": 0.0, "absorption_of_a_small_sphere_in_water_um2_per_um3": {"400 to 700 nm": 16, "700 to 1350 nm": 4.8}, "mean_interband_ε2_from_800_to_2500_nm": 44}, "ground_state": {"method": "r²SCAN", "program": "dft", "energy_above_hull_meV_per_atom": 69, "magnetic_order": "antiferromagnetic"}, "notes_on_the_results": {"notes": ["The free electrons' plasma energy is 3.59 eV (3.8 across c and 3.2 along c). The plasmon is given for light polarised across c, where the crystal conducts best. That polarisation's ε₁ first rises through zero at 0.77 eV, but with an ε₂ of 51 that is too damped to count as a plasmon. The lowest zero that is sharp, or has little loss, is the plasmon at 13.27 eV.", "Up to 8 eV, the mean ε₂ of the transitions between bands has a local peak of 15 at 3.9 eV. For light polarised across c, the ε₂ of the transitions between bands is already over 1 at 0.3 eV, the lowest energy that is looked at, so no onset is given. A clear window, in which it stays under 1 just above the plasmon, is looked for only where the plasmon lies under 5 eV.", "At 633 nm, depending on the polarisation, it reflects 49% across c and 57% along c, a contrast of 8 points.", "Between 0.5 and 5 eV, a small sphere of it in water absorbs with its most prominent peak at 2.08 eV, where its cross-section for each volume is 19 μm² per μm³ and ε is −0.10 + 10i for the polarisation that absorbs most. By 5 eV that cross-section has risen further, to 47. The sphere's plasmon needs ε₁ near −3.5 and a small ε₂.", "From 4.19 eV to 4.33 eV, ε₁ is negative for one polarisation and positive for another, and that is the widest of several such stretches. But to count as hyperbolic it has to be larger in size than ε₂ in both, and no such range is 0.05 eV wide. Within that stretch it comes nearest at 4.28 eV, where ε is 0.24 + 15i across c and −1.4 + 13i along c."]}, "run_times": {"this_property": ["r²SCAN single point with independent-particle optics (8 atoms, 576 k-points, 149 bands, k·p interpolation between the k-points, spin-polarised): 4.8 min on 4 vCPUs (Intel Xeon)."]}}